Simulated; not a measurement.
{"formula": "ZnB12O14(OH)10", "space_group": "P2_1/c", "property": "the band gap in LAK, TASK, mTASK or HLE17, semilocal stand-ins for a hybrid", "method": {"name": "a meta-GGA made for gaps, starting from the crystal as relaxed in r²SCAN+rVV10", "program": "VASP 6.6.1", "settings": {"functional": "TASK"}, "run_in": "TASK", "in_general": "Each meta-GGA is self-consistent on the ground state's structure and magnetic order, without spin–orbit coupling. Against measured gaps, our mean signed errors for s–p semiconductors and for insulators over 4.5 eV were: TASK +0.1 and −0.5 eV, mTASK +0.4 and +0.5, LAK −0.2 and −2.4, HLE17 −0.3 and −1.7, and r²SCAN −0.6 and −2.5. All were low for oxides with empty d shells, and TASK averaged −0.7 in oxides and fluorides. VASP gives the levels, and our own scripts find the band edges. Any check in GPAW calls Libxc through a wrapper of our own for LAK and HLE17, and makes some of its PAW files afresh."}, "structure": {"cell": {"a": 11.416, "b": 8.519, "c": 8.615, "beta": 102.65}, "sites": [["Zn", "2a", 0, 0, 0], ["H", "4e", 0.1827, 0.117, 0.3492], ["H", "4e", 0.2093, 0.6421, 0.5066], ["H", "4e", 0.2659, 0.5925, 0.0693], ["H", "4e", 0.3235, 0.2252, 0.7043], ["H", "4e", 0.41, 0.0988, 0.9317], ["B", "4e", 0.0201, 0.247, 0.7511], ["B", "4e", 0.0861, 0.5184, 0.2037], ["B", "4e", 0.1471, 0.2039, 0.557], ["B", "4e", 0.2825, 0.0396, 0.14], ["B", "4e", 0.3512, 0.6011, 0.897], ["B", "4e", 0.4745, 0.5987, 0.7077], ["O", "4e", 0.0106, 0.0775, 0.7678], ["O", "4e", 0.0495, 0.2133, 0.1], ["O", "4e", 0.0842, 0.6762, 0.222], ["O", "4e", 0.1309, 0.202, 0.3812], ["O", "4e", 0.1606, 0.455, 0.116], ["O", "4e", 0.1864, 0.5353, 0.5252], ["O", "4e", 0.2653, 0.2142, 0.1194], ["O", "4e", 0.2751, 0.0033, 0.3042], ["O", "4e", 0.3293, 0.6539, 0.0373], ["O", "4e", 0.3985, 0.0006, 0.1103], ["O", "4e", 0.4196, 0.1422, 0.8295], ["O", "4e", 0.4514, 0.8464, 0.3483]], "relaxed_in": "r²SCAN+rVV10", "starting_structure": "a measured one from the Crystallography Open Database"}, "values": {"band_gap_in_TASK_in_eV": 8.42, "excess_of_the_least_direct_gap_over_the_band_gap_in_TASK_in_eV": 0}, "notes_on_the_results": {"notes": ["Band gap in TASK, by VASP, on the structure that r²SCAN+rVV10 gave: 8.42 eV, direct, at Γ.", "Band gap in r²SCAN+rVV10 itself, by our DFT code in the ground state: 6.39 eV, direct, at Γ."]}, "run_times": {"this_calculation": ["VASP, TASK ground state and band-edge search (94 atoms, 12 k-points): 90 min on 16 vCPUs (AMD EPYC)."]}}